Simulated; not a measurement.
{"formula": "C5H5ON3", "space_group": "P-1", "property": "refractive index and optical absorption", "method": {"name": "r²SCAN+rVV10 by independent particles, moved to HSE06's gap, without excitons, local fields, phonons or spin–orbit coupling", "program": "dft", "known_error": "In our tests on three crystals of molecules or rare-gas atoms the refractive index was 6 to 9% too high, partly because their relaxed cells are denser than the measured ones."}, "notes": ["Local fields, which are strong in a molecule or a molecular ion, would lower the index most along its bonds, and can halve the birefringence, though they hardly changed a carbonate's.", "The onsets rest on HSE06's gap, which is too narrow in such crystals, and leave out excitons, which lower a real edge and so take back much of that error, or reverse it. In our two tests, that gap lay 0.3 and 0.4 eV above the measured edge of absorption.", "The remaining notes are on the crystal's structure and ground state.", "In a crystal of molecules, the gap in r²SCAN+rVV10 was typically 35 to 45% narrower than by G₀W₀ in our tests."], "values": {"refractive_index_at_long_wavelengths": 1.76, "electronic_permittivity": 3.11, "refractive_index_at_589_nm": 1.81, "refractive_index_at_589_nm_by_polarisation": {"at 51° from c": 1.49, "at 19° from b": 1.91, "at 41° from c": 1.98}, "birefringence_at_long_wavelengths": 0.444, "birefringence_at_589_nm": 0.487, "abbe_number": 25, "onset_of_direct_absorption_at_1_per_μm_eV": 4.14, "onset_above_band_gap_eV": 0.43, "onset_of_direct_absorption_at_10_per_μm_eV": 4.9, "direct_absorption_at_589_nm_per_μm": 0, "efficiency_of_an_ideal_solar_cell_0.5_μm_thick_by_direct_absorption_percent": 0.1}, "structure": {"cell": {"a": 5.027, "b": 5.658, "c": 9.717, "alpha": 97.32, "beta": 99.52, "gamma": 106.59}, "sites": [["C", "2i", 0.0115, 0.389, 0.2233], ["C", "2i", 0.0761, 0.4188, 0.7147], ["C", "2i", 0.2138, 0.4411, 0.1256], ["C", "2i", 0.2624, 0.8849, 0.6659], ["C", "2i", 0.3517, 0.6928, 0.6045], ["H", "2i", 0.0003, 0.231, 0.7371], ["H", "2i", 0.2044, 0.0768, 0.0966], ["H", "2i", 0.3391, 0.0745, 0.6461], ["H", "2i", 0.4255, 0.2701, 0.0039], ["H", "2i", 0.5022, 0.7268, 0.5352], ["O", "2i", 0.3048, 0.657, 0.1016], ["N", "2i", 0.08, 0.8441, 0.7515], ["N", "2i", 0.2577, 0.4593, 0.6278], ["N", "2i", 0.2847, 0.2461, 0.0702]], "relaxed_in": "r²SCAN+rVV10", "starting_structure": "a measured one from the Crystallography Open Database"}, "ground_state": {"method": "r²SCAN+rVV10", "program": "dft", "energy_above_hull_meV_per_atom": 203, "magnetic_order": "none"}, "notes_on_the_results": {"notes": ["Every transition is moved up by 1.23 eV, which makes the least direct gap 3.86 eV, as in HSE06. The band gap in HSE06 is 3.71 eV, and without phonons nothing is absorbed between the two.", "The transition across r²SCAN+rVV10's least direct gap, at Γ, is weak: its Kane energy 2|p|²/m is 0.06 eV, as a mean over polarisations. The first transition at that point whose mean Kane energy is 1 eV or more lies 2.07 eV higher.", "Some polarisation reaches 1 per μm at 3.87 eV, and at 4.63 eV all of them do, a spread of 0.76 eV. The first polarisation lies at 20° from a and the last at 44° from b, 38° apart. In between, the strongest absorption falls back to 1.3 per μm, at 4.00 eV.", "Up to 11 eV, the mean ε₂, smoothed by 0.1 eV, has peaks of 3.2 at 5.2 eV, 4.5 at 6.0 eV, 2.5 at 7.1 eV and 2.8 at 7.9 eV."]}, "run_times": {"this_property": ["HSE06 single point with band energies (28 atoms, 40 k-points, bands at 6 k-points): 20 s on 16 vCPUs (AMD EPYC).", "r²SCAN+rVV10 single point with independent-particle optics (28 atoms, 80 k-points, 40-point k-mesh for the optics, 111 bands, k·p interpolation between the k-points): 26 s on 16 vCPUs (AMD EPYC).", "r²SCAN+rVV10 single point with independent-particle optics (28 atoms, 80 k-points, 1 k-point for the optics, 39 empty bands): 14 s on 16 vCPUs (AMD EPYC).", "Together these used 16 vCPU-minutes."]}}